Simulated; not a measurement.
{"formula": "K2NaInAs2", "space_group": "Ibam", "property": "Seebeck coefficient against doping and temperature", "of": {"carriers": "electrons"}, "method": {"name": "Boltzmann equation at a constant relaxation time, on HSE06's bands with spin–orbit coupling, as our own script fitted them to its levels and r²SCAN's", "program": "The DFT code and BoltzTraP2 26.3.1", "known_error": "In our only tests with gaps over 1 eV in r²SCAN, on three oxides and TiCoSb, whose gaps reach 2.2 eV, it fell short of all 14 measured coefficients, typically by a third."}, "notes": ["BoltzTraP2 interpolated the bands from 105 k-points that symmetry leaves distinct, and misses further points near the edges by about 2 meV.", "Each mass is that of one parabolic band with as many electrons and the same conductivity or Seebeck coefficient.", "The values without an axis are for grains of all orientations side by side.", "While one sign of carrier conducts, the coefficient depends on how the relaxation time changes with energy, and not on its length. The second set of values has scattering in proportion to the density of states, which in doped crystals missed measurements by more, nearly always falling short, and sometimes had the wrong sign.", "Doping only moves the Fermi level in the static crystal's bands, which is crude at 10²¹ per cm³. Phonon drag and polarons are left out, and whether the crystal can be so doped or so heated isn't calculated.", "The remaining notes are on the crystal's structure and ground state.", "A real form can lie above another if it is made at high pressure or temperature. DFT can also misrank two forms, as r²SCAN puts rutile above anatase, and hcp Co above bcc.", "The gap in r²SCAN+rVV10 is typically 20 to 30% too narrow, by our tests."], "caution": "Some of these results are doubtful; see the notes after them.", "structure": {"cell": {"a": 6.72, "b": 15.215, "c": 6.738}, "sites": [["K", "8j", 0.2385, 0.175, 0], ["Na", "4a", 0, 0, 0.25], ["In", "4b", 0.5, 0, 0.25], ["As", "8j", 0.2192, 0.398, 0]], "relaxed_in": "r²SCAN+rVV10", "starting_structure": "a measured one from the Crystallography Open Database"}, "values": {"net_doping_per_cm3": [1e+18, 1e+19, 1e+20, 1e+21], "seebeck_coefficient_microvolt_per_K": {"300 K": [-252, -93, -28, null], "600 K": [-343, -162, -64, null], "900 K": [-407, -221, -111, null]}, "seebeck_coefficient_with_scattering_by_density_of_states_microvolt_per_K": {"300 K": [-202, -57, -9, null], "600 K": [-286, -110, -7, null], "900 K": [-340, -154, -20, null]}, "seebeck_coefficient_by_axis_microvolt_per_K": {"a": {"300 K": [-251, -92, -28, null], "600 K": [-342, -161, -64, null], "900 K": [-406, -219, -110, null]}, "b": {"300 K": [-254, -93, -30, null], "600 K": [-345, -163, -61, null], "900 K": [-407, -220, -95, null]}, "c": {"300 K": [-252, -92, -28, null], "600 K": [-342, -161, -68, null], "900 K": [-409, -224, -126, null]}}, "conductivity_over_relaxation_time_1e18_per_ohm_m_s": {"300 K": [0.18, 1.7, 12, null], "600 K": [0.17, 1.6, 12, null], "900 K": [0.15, 1.4, 10, null]}, "conductivity_over_relaxation_time_by_axis_1e18_per_ohm_m_s": {"a": {"300 K": [0.18, 1.6, 12, null], "600 K": [0.16, 1.5, 11, null], "900 K": [0.15, 1.4, 9.6, null]}, "b": {"300 K": [0.17, 1.6, 13, null], "600 K": [0.16, 1.5, 12, null], "900 K": [0.14, 1.4, 9.5, null]}, "c": {"300 K": [0.19, 1.8, 13, null], "600 K": [0.18, 1.7, 12, null], "900 K": [0.16, 1.5, 11, null]}}, "undoped_seebeck_coefficient_microvolt_per_K": {"900 K": -655}, "undoped_seebeck_coefficient_with_scattering_by_density_of_states_microvolt_per_K": {"900 K": -734}, "undoped_seebeck_coefficient_by_axis_microvolt_per_K": {"a": {"900 K": -569}, "b": {"900 K": -796}, "c": {"900 K": -621}}, "undoped_conductivity_over_relaxation_time_1e18_per_ohm_m_s": {"900 K": 0.0016}, "undoped_conductivity_over_relaxation_time_by_axis_1e18_per_ohm_m_s": {"a": {"900 K": 0.0016}, "b": {"900 K": 0.0014}, "c": {"900 K": 0.0017}}, "undoped_carriers_of_each_sign_per_cm3": {"900 K": 9700000000000000.0}, "fermi_level_above_the_conduction_band_bottom_eV": {"300 K": [0.0, 0.1, 0.42, null], "600 K": [-0.07, 0.08, 0.39, null], "900 K": [-0.17, 0.03, 0.33, null]}, "conductivity_mass_in_electron_masses": {"300 K": [0.16, 0.17, 0.23, null], "600 K": [0.17, 0.18, 0.24, null], "900 K": [0.19, 0.2, 0.28, null]}, "seebeck_mass_in_electron_masses": {"300 K": [0.15, 0.15, 0.2, null], "600 K": [0.15, 0.16, 0.24, null], "900 K": [0.17, 0.18, 0.29, null]}, "highest_power_factor_over_relaxation_time_1e10_W_per_m_K2_s": {"300 K": 1.5, "600 K": 8.7, "900 K": 25}, "doping_at_that_power_factor_per_cm3": {"300 K": 5e+18, "600 K": 2e+20, "900 K": 3e+20}, "seebeck_coefficient_at_that_power_factor_microvolt_per_K": {"300 K": -136, "600 K": -69, "900 K": -109}, "with_a_coefficient_of_at_least_100_microvolt_per_K": {"highest_power_factor_over_relaxation_time_1e10_W_per_m_K2_s": {"600 K": 4.2}, "doping_at_that_power_factor_per_cm3": {"600 K": 2e+19}, "seebeck_coefficient_at_that_power_factor_microvolt_per_K": {"600 K": -132}}, "gap_of_these_bands_eV": 1.37}, "ground_state": {"method": "r²SCAN+rVV10", "program": "dft", "energy_above_hull_meV_per_atom": 9, "magnetic_order": "none"}, "notes_on_the_results": {"notes": ["The bands are r²SCAN's, corrected by a fit to HSE06's own levels at 36 k-points. Near the edges the fit misses a point that is left out of it by about 3 meV, on average.", "The bands have a gap of 1.37 eV, against a gap of 1.19 eV in r²SCAN with spin–orbit coupling.", "Within 0.3 eV of their bottom, the conduction bands have minima at Γ (one valley).", "The undoped values hang on the gap, and the coefficient above all on the assumption that electrons and holes have the same relaxation time. At 900 K they hold only for a perfect crystal, since a real one's defects can outnumber so few carriers. At 900 K the coefficient can be tens of μV/K off, since the sums count no state over 18 kT from the Fermi level. At 300 and 600 K the gap is too wide for the sums to give them.", "A null Seebeck coefficient at one doping is where the Fermi level would lie over 0.5 eV beyond the gap, which wasn't calculated.", "The highest power factor is sought among the dopings of 10¹⁷ to 10²¹ per cm³ that give the coefficient the carriers' own sign, and leave the Fermi level within 0.5 eV of the gap. At 600 and 900 K it is still rising at one of those limits. At 600 K its coefficient is under 100 μV/K in size, so the carriers' own conduction of heat would leave a poor thermoelectric.", "The remaining notes are on the crystal's structure and ground state.", "The crystal lies 9 meV per atom above another structure of this formula, one built by analogy with a form of K₂LiInAs₂, in space group Cmce."]}, "run_times": {"this_property": ["r²SCAN single point, 2 runs (12 atoms): 11 s (32 k-points) and 16 s (120 k-points) on 4 vCPUs (AMD EPYC).", "r²SCAN single point with band energies (12 atoms, 32 k-points, bands at 61 k-points): 10 s on 16 vCPUs (AMD EPYC).", "r²SCAN single point with band energies (12 atoms, 32 k-points, bands at 15 k-points): 12 s on 4 vCPUs (AMD EPYC).", "r²SCAN+SOC single point with band energies, 6 runs (12 atoms, 32 k-points): from 7 s (bands at 4 k-points) to 20 s (bands at 69 k-points) on 16 vCPUs (AMD EPYC), summing to 85 s.", "Gaussian-process model of a hybrid's correction to the bands, 3 runs: 1 to 2 s each on 4 vCPUs (AMD EPYC), summing to 5 s.", "HSE06+SOC single point with band energies, 3 runs (12 atoms, 16 k-points, light settings): from 70 s (bands at 9 k-points) to 1.8 min (bands at 12 k-points) on 32 vCPUs (AMD EPYC), summing to 4.2 min.", "BoltzTraP2, band interpolation and Boltzmann transport (12 atoms, 8 bands, 105 irreducible k-points): 8 s on 4 vCPUs (AMD EPYC).", "BoltzTraP2, band interpolation and search for valleys (12 atoms, 8 bands, 105 irreducible k-points): 5 s on 4 vCPUs (AMD EPYC).", "Together these used 2.8 vCPU-hours."]}}